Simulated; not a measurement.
{"formula": "Fe6AlGe", "space_group": "Cmmm", "property": "magnetic ground state among collinear orders", "method": {"name": "r²SCAN", "program": "dft", "known_error": "On metals of V to Ni other than oxides and halides in our tests, it told rightly whether a magnet has a net moment or is an antiferromagnet in 82 of 96, made strong magnets' net moments 14% too large on average, and gave moments to 13 of 22 that have no magnetic order. Its competing phases and elements may have used any of our builds. Put on one zero, their energies agreed within 0.13 meV per atom in nine of ten, but about one magnetic run in fifty ended in another state."}, "notes": ["The moments are spins alone, and a site's is that within a sphere whose radius is about 0.4 of its atom's shortest bond.", "A label such as Fe1 counts that element's sites, in the structure's order.", "The polarisation is averaged over about 0.1 eV.", "Moments that are too large can reverse the polarisation's sign, as they do in iron.", "r²SCAN puts the magnetic metals Cr, Fe and Co too low in energy beside many of their compounds, so one that has been made can seem unstable, most of all where that element is among its competing phases.", "In our tests r²SCAN made most magnetic metals' net moments too large, a few by over half. A weak moment can be several times too large, and even a large one may not be real."], "caution": "Some of these results are doubtful; see the notes after them.", "structure": {"cell": {"a": 7.307, "b": 10.319, "c": 10.313}, "sites": [["Fe", "2a", 0, 0, 0], ["Fe", "2b", 0.5, 0, 0], ["Fe", "2c", 0.5, 0, 0.5], ["Fe", "2d", 0, 0, 0.5], ["Fe", "8n", 0, 0.2492, 0.2499], ["Fe", "16r", 0.2495, 0.3746, 0.1249], ["Fe", "16r", 0.25, 0.3755, 0.3748], ["Al", "4i", 0, 0.2484, 0], ["Al", "4k", 0, 0, 0.2485], ["Ge", "4j", 0, 0.2489, 0.5], ["Ge", "4l", 0, 0.5, 0.2489]], "relaxed_in": "r²SCAN", "starting_structure": "a calculated one from the Alexandria database"}, "values": {"magnetic_order": "ferromagnetic", "kind_of_order_is_decided_in_this_method": true, "net_moment_μB_per_formula_unit": 14.82, "magnetisation_T": 1.78, "site_moments_μB": {"Fe1": 2.62, "Fe2": 2.62, "Fe3": 2.65, "Fe4": 2.66, "Fe5": 2.64, "Fe6": 2.63, "Fe7": 2.64, "Al1": -0.18, "Al2": -0.19, "Ge1": -0.15, "Ge2": -0.15}, "spin_polarisation_at_fermi_level_percent": 19, "list_of_orders": [{"order": "parallel spins", "energy_meV_per_magnetic_atom": 0}, {"order": "spins opposed in none of the Fe6–Fe6 pairs at 2.58 Å, none of the Fe4–Fe7 pairs at 2.58 Å, none of the Fe2–Fe6 pairs at 2.58 Å, all of the Fe3–Fe7 pairs at 2.58 Å and none of the Fe1–Fe6 pairs at 2.59 Å", "energy_meV_per_magnetic_atom": 35}, {"order": "spins opposed in none of the Fe6–Fe6 pairs at 2.58 Å, none of the Fe4–Fe7 pairs at 2.58 Å, all of the Fe2–Fe6 pairs at 2.58 Å, none of the Fe3–Fe7 pairs at 2.58 Å and none of the Fe1–Fe6 pairs at 2.59 Å", "energy_meV_per_magnetic_atom": 41}, {"order": "spins opposed in all of the Fe6–Fe6 pairs at 2.58 Å, half of the Fe4–Fe7 pairs at 2.58 Å, half of the Fe2–Fe6 pairs at 2.58 Å, half of the Fe3–Fe7 pairs at 2.58 Å and half of the Fe1–Fe6 pairs at 2.59 Å", "energy_meV_per_magnetic_atom": 325}]}, "ground_state": {"method": "r²SCAN", "program": "dft", "energy_above_hull_meV_per_atom": 6}, "notes_on_the_results": {"notes": ["By their coarse meshes of k-points, the list's energies can be several meV off.", "This is the lowest state found from 44 collinear starts. The list's distances and energies, per Fe, are from rougher runs with fewer k-points, on the structure relaxed from parallel spins. With the two compared states relaxed and with the full k-points, the best other state lies 32 meV per Fe higher. The list leaves out further states, from +42 up."]}}